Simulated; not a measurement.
{"subject": "Diffusion of one Ru adatom on two layers of pseudomorphic Ti on Ta(110)", "series": ["Adatoms on two layers of pseudomorphic Ti on Ta(110), in which the adatom changes", "Ru adatoms on Ta(110), with a pseudomorphic cap beneath them, in which the cap changes"], "substrate": "The cell has Ta₄₈Ti₃₂ and one adatom, in 11.37 × 11.37 Å at 109°, and is 24.7 Å high. It was cut from the bcc crystal (a = 3.281 Å in PBEsol), with close-packed rows along x, and its lowest 32 atoms are held. The added element's arrangement is a chosen model, begun on the sites that continue the metal's own stacking, and wasn't compared with others, such as mixed, clustered or misfitted ones. The clean slab was relaxed in each semilocal method, also from one random shake, which found nothing lower by over 0.02 eV. No other reconstruction was tried, whatever the real face does.", "method": {"PBEsol": "Plane-wave PAW in the DFT code, with a cutoff of 420 eV (the middle of a smooth one), 3 × 3 k-points centred on Γ, Gaussian smearing of 0.15 eV extrapolated to zero, and a dipole correction. Spin is collinear, with a free moment. Each site and saddle is converged to 0.03 eV/Å on DFT's own forces, and each saddle's DFT curvature along its path is negative or nearly zero, unless a doubt says otherwise. Forces had an SCF tolerance of 1e-6 eV an atom, which is looser than the default. Each energy had the default, and the program's search for lower electronic states. In a magnetic slab that search keeps the order of the slab's moments.", "r²SCAN+rVV10": "Converged in the same way at its own lattice constant (+0.4%), with a cutoff of 450 eV. Its points began at PBEsol's, and it had no search of its own for other sites or paths.", "RPBE": "Converged in the same way at its own lattice constant (+1.8%), with a cutoff of 420 eV. Its points began at PBEsol's, and it had no search of its own for other sites or paths.", "search": "The learned potential PET-MAD-S v1.6.0 and then PET-OMAD-S v1.0.0, corrected to this case's 80 PBEsol points, proposed the structures. From 8 unlike places it found 2 sites and traced 8 paths between sites, and 4 exchanges with one surface atom, of which DFT followed the lowest if it came within about 0.6 eV of the hops. Every energy here is DFT's, but which sites a saddle joins, and the stability of each point in other directions, rest on that corrected potential.", "left_out": "The energies have no zero-point or thermal part, and no spin–orbit coupling. The cell is neutral, and the surface has no defects but those named."}, "known_errors": ["No measurement on a strained, capped, alloyed or partly covered metal was compared. Against 87 measured barriers on flat faces, mostly of metals, r²SCAN+rVV10's median error is 26% (0.08 eV), more often too high than too low, which misses our mark of 20%. Between cases that share an adatom or a substrate and differ by over 0.1 eV, it has the right order in 169 of 186 pairs, with a mean error of 47% of the mean difference. The measurements have errors too, and those of different laboratories sometimes differ severalfold. On the 67 that all three have, the median errors are 25% in r²SCAN+rVV10, 26% in PBEsol and 19% in RPBE.", "Against 26 measured adsorption energies of metal atoms, nearly all on metals, r²SCAN+rVV10's median error is 26% (0.53 eV; always guessing the measured median gives 15%), and it binds too strongly in 21. That misses our mark of 10%.", "A harder search from other starts, begun on another potential, was made for 24 random cases of this sort. It changed none of 31 barriers by over 0.03 eV, and 2 more had a value in only one of the searches. Rearranged structures are only met by chance, and it met one over 0.1 eV below the usual search's lowest in 1 of those cases. In one its lowest site was 1.6 eV (20%) higher.", "In 15 random cases on flat metals, two more layers with a finer k-mesh and more vacuum changed barriers by a mean of 0.01 eV (2% of their mean size) and at most 0.03 eV, and adsorption energies by a mean of 0.04 eV (1% or less of their mean size) and at most 0.14 eV. In 1 case the larger cell gave no barrier. In one more the two cells' lowest sites were unlike structures, 2.8 eV apart.", "In 11 random cases on flat metals, a wider cell changed barriers by a mean of 0.01 eV (3% of their mean size) and at most 0.07 eV, and adsorption energies by a mean of 0.04 eV (1% of their mean size) and at most 0.11 eV. In one more the two cells' lowest sites were unlike structures, 1.1 eV apart."], "meanings": "An adsorption energy is from the clean slab and the free atom, and is negative where the atom binds. A barrier for hopping is the highest saddle on the lowest route that was found from the adatom's lowest site to a copy of it, less that site's energy. A structure counts as rearranged, and not as a site, if an atom of the slab has left its place, or if the adatom lies over 2 Å below where it would touch the slab from above (by covalent radii). In an exchange the adatom takes a surface atom's place, and that atom becomes the adatom. Its barrier also counts from the lowest site.", "doubts": ["Some of these results are doubtful; see the notes after them."], "energies_eV": {"barrier for hopping, in the easiest direction": {"PBEsol": 0.476, "r²SCAN+rVV10": 0.373, "RPBE": 0.361}, "barrier for exchange with a surface atom": {"PBEsol": 0.872, "r²SCAN+rVV10": 1.075, "RPBE": 1.146}, "adsorption energy": {"PBEsol": -7.782, "r²SCAN+rVV10": -6.774, "RPBE": -6.279}}, "agreement_between_methods": ["The barrier for hopping spans 0.115 eV among these 3 methods, or 29% of their mean size.", "The adsorption energy spans 1.503 eV among these 3 methods, or 22% of their mean size.", "Of the easiest hop and exchange, the easiest hop is lower in PBEsol, r²SCAN+rVV10 and RPBE.", "They agree on the sign of each energy that more than one of them gives."], "rates_per_second": {"about": "At 25, 100, 250 and 400 °C, for crossing one copy of that saddle from the site that its barrier counts from, by transition-state theory with no tunnelling or recrossing. Every method takes PBEsol's prefactors, which treat the adatom alone, on a held slab, as a quantum harmonic oscillator. The prefactors haven't been checked against measurements, and an error of 0.1 eV in a barrier changes a rate 49-fold at 25 °C and 5.6-fold at 400 °C.", "hopping, in the easiest direction": {"prefactor": "3.5e12, 3.5e12, 3.5e12, 3.5e12 (from vibrations of 3.4, 3.8 and 5.3 THz at the site, and 3.0 and 6.4 THz across the saddle)", "PBEsol": "3.1e4, 1.3e6, 9.1e7, 9.5e8", "r²SCAN+rVV10": "1.7e6, 3.2e7, 8.9e8, 5.6e9", "RPBE": "2.8e6, 4.6e7, 1.2e9, 6.9e9", "fastest_over_slowest": "88, 36, 13, 7.3"}, "exchange with a surface atom": {"prefactor": "3.5e12, 3.5e12, 3.5e12, 3.5e12 (assumed to be that for hopping in the easiest direction, so these rates may be tenfold off or more)", "PBEsol": "6.4e-3, 5.8e0, 1.4e4, 1.0e6", "r²SCAN+rVV10": "2.4e-6, 1.1e-2, 1.5e2, 3.1e4", "RPBE": "1.5e-7, 1.2e-3, 3.2e1, 9.2e3", "fastest_over_slowest": "4.3e4, 5.0e3, 4.4e2, 1.1e2"}}, "routes_in_PBEsol": {"barrier for hopping, in the easiest direction": "Routes of this height span the whole plane. On the corrected potential one of them has 2 moves, of 0.3 and 2.8 Å, and advances by (-2.8, 0.0) Å.", "barrier for exchange with a surface atom": "On the corrected potential the Ti atom that is pushed out ends 2.6 Å from where the adatom was, along [001]."}, "sites_and_saddles_in_PBEsol": {"lowest site": {"place": "a long bridge (the lattice's own site)", "nearest_neighbours_A": "2 Ti at 2.37, 1 Ti at 2.39, 1 Ti at 2.46", "height_over_the_clean_slab's_outermost_atom_A": 1.3, "most_displaced_atom_of_the_slab": "Ti, by 0.34 Å", "adatom's_Hirshfeld_moment_muB_along_the_top_layer's": 0.0, "change_in_the_work_function_eV": -0.05, "atoms_around_the_adatom_A": "Ru 0.00 0.00 0.00; Ti -1.17 -1.61 -1.29; Ti 1.13 1.62 -1.30; Ti 1.75 -1.25 -1.04; Ti -1.70 1.21 -1.30; Ti 0.22 -0.16 -3.10"}, "saddle of the hop": {"energy_over_the_lowest_site_eV": 0.476, "place": "0.5 Å from a short bridge", "nearest_neighbours_A": "1 Ti at 2.23, 1 Ti at 2.31, 1 Ti at 2.55", "height_over_the_clean_slab's_outermost_atom_A": 1.6, "most_displaced_atom_of_the_slab": "Ti, by 0.32 Å", "adatom's_Hirshfeld_moment_muB_along_the_top_layer's": 0.0, "change_in_the_work_function_eV": -0.04, "adatom's_rough_share_of_the_motion_along_the_path": 0.7, "atoms_around_the_adatom_A": "Ru 0.00 0.00 0.00; Ti -0.10 1.29 -1.81; Ti 1.01 -1.35 -1.58; Ti -1.72 -1.18 -1.47; Ti 2.62 1.16 -1.42; Ti -2.90 1.47 -1.43; Ti -0.58 -0.40 -3.82"}, "saddle of the exchange": {"energy_over_the_lowest_site_eV": 0.872, "nearest_neighbours_A": "2 Ti at 2.28, 1 Ti at 2.35, 1 Ti at 2.42, 1 Ti at 2.55", "height_over_the_clean_slab's_outermost_atom_A": 0.56, "most_displaced_atom_of_the_slab": "Ti, by 0.63 Å", "adatom's_Bader_charge_e": -1.63, "adatom's_Hirshfeld_moment_muB_along_the_top_layer's": 0.0, "change_in_the_work_function_eV": 0.16, "adatom's_rough_share_of_the_motion_along_the_path": 0.49, "atoms_around_the_adatom_A": "Ru 0.00 0.00 0.00; Ti -1.18 -1.91 -0.40; Ti 1.41 1.75 -0.41; Ti 1.91 -1.35 -0.31; Ti -1.96 1.39 -0.30; Ti 0.43 -0.31 -2.50; Ti -2.34 -0.36 -2.44; Ti -0.43 2.33 -2.44; Ti 0.03 4.05 -0.43; Ti -3.81 -1.38 -0.43; Ti 3.29 -0.50 -2.56; Ti 1.57 -2.93 -2.56"}, "end of the exchange": {"nearest_neighbours_A": "1 Ti at 2.18, 1 Ti at 2.51, 1 Ti at 2.58", "height_over_the_clean_slab's_outermost_atom_A": -0.14, "most_displaced_atom_of_the_slab": "Ti, by 2.02 Å, with its neighbours 1 Ru at 2.18 Å", "place": "in the place of the atom that it pushed out", "adatom's_Hirshfeld_moment_muB_along_the_top_layer's": 0.0, "change_in_the_work_function_eV": -0.4, "atoms_around_the_adatom_A": "Ru 0.00 0.00 0.00; Ti -0.89 -0.55 1.91; Ti 1.18 1.10 -1.92; Ti 0.77 -2.45 0.22; Ti -0.73 -1.51 -2.04; Ti 2.65 -0.02 0.25; Ti -1.06 2.46 0.20; Ti -2.86 0.10 0.10; Ti -1.69 1.18 -2.09; Ti -1.97 -2.44 0.13; Ti 1.77 2.67 0.12; Ti 2.16 -1.56 -1.88; Ti 0.20 3.75 -1.86; Ta 0.04 -0.04 -4.19"}, "other site 1": {"energy_over_the_lowest_site_eV": 0.167, "place": "a long bridge (the lattice's own site)", "nearest_neighbours_A": "2 Ti at 2.30, 1 Ti at 2.56, 1 Ti at 2.70", "height_over_the_clean_slab's_outermost_atom_A": 1.56, "most_displaced_atom_of_the_slab": "Ti, by 0.20 Å", "adatom's_Hirshfeld_moment_muB_along_the_top_layer's": 0.0, "change_in_the_work_function_eV": -0.05, "atoms_around_the_adatom_A": "Ru 0.00 0.00 0.00; Ti 1.03 1.22 -1.65; Ti -0.81 -1.38 -1.65; Ti -1.75 1.24 -1.41; Ti 1.90 -1.34 -1.38; Ti 0.52 -0.37 -3.76; Ti -0.04 3.87 -1.50; Ti -3.66 -1.26 -1.50"}}, "clean_surface": {"work_function_eV": {"PBEsol": 4.32, "r²SCAN+rVV10": 4.11, "RPBE": 3.97}, "top_layer's_d_band_centre_from_the_Fermi_level_eV": {"PBEsol": {"Ti": 1.23}}, "largest_Hirshfeld_moment_of_an_atom_muB": {"PBEsol": 0.16, "r²SCAN+rVV10": 1.31, "RPBE": 0.81}}, "free_atom": {"moment_muB": {"PBEsol": 4.0, "r²SCAN+rVV10": 4.0, "RPBE": 4.0}}, "notes_on_the_results": {"doubts": ["For the saddle of the hop, the program warned in PBEsol that it couldn't confirm the electronic state as the lowest.", "For the saddle of the exchange, the program warned in r²SCAN+rVV10 of reoriented spins."]}, "run_times": ["r²SCAN+rVV10 relaxation of a bulk metal in the DFT code (1 atoms): 12 s on 8 vCPUs (AMD EPYC).", "r²SCAN+rVV10 relaxation of a clean slab (80 atoms): 3,222 s on 16 vCPUs (AMD EPYC).", "PBEsol relaxation of a bulk metal in the DFT code (1 atoms): 8 s on 8 vCPUs (AMD EPYC).", "PBEsol relaxation of a clean slab, 2 runs (80 atoms): 653 to 3,130 s each on 16 vCPUs (AMD EPYC, Intel Xeon).", "search for sites and paths on the learned potential PET-MAD-S v1.6.0 (81 atoms): 6,161 s on 8 vCPUs (AMD EPYC).", "PBEsol single points that steer the search in the DFT code, 11 runs (81 atoms): 30 to 105 s each on one H100.", "PBEsol single points that steer the search in the DFT code, 10 runs (81 atoms): 1,358 to 8,050 s each on 16 vCPUs (AMD EPYC, AMD EPYC 9755, Intel Xeon, Intel Xeon 6975P-C, Intel Xeon Platinum 8488C).", "search for sites and paths on the learned potential PET-OMAD-S v1.0.0, corrected to the DFT points so far (81 atoms): 428 s on 16 vCPUs (AMD EPYC).", "search for sites and paths on the learned potential PET-OMAD-S v1.0.0, corrected to the DFT points so far, 4 runs (81 atoms): 457 to 849 s each on 8 vCPUs (AMD EPYC, Intel Xeon).", "PBEsol points that settle a minimum, and its search for lower states, in the DFT code, 3 runs (81 atoms): 73 to 163 s each on one H100.", "PBEsol points that settle a saddle, and its search for lower states, in the DFT code, 4 runs (81 atoms): 120 to 221 s each on one H100.", "PBEsol single point of a clean slab, with the search for lower states, in the DFT code (80 atoms): 2,446 s on 16 vCPUs (Intel Xeon 6975P-C).", "PBEsol states of a free atom in the DFT code (1 atoms): 14 s on 8 vCPUs (AMD EPYC).", "PBEsol single points for the adatom's vibrations in the DFT code, 2 runs (81 atoms): 33 to 39 s each on one H100.", "r²SCAN+rVV10 single point of a clean slab, with the search for lower states, in the DFT code (80 atoms): 1,212 s on 16 vCPUs (AMD EPYC).", "r²SCAN+rVV10 states of a free atom in the DFT code (1 atoms): 40 s on 8 vCPUs (AMD EPYC).", "r²SCAN+rVV10 points that settle a minimum, and its search for lower states, in the DFT code, 2 runs (81 atoms): 122 to 131 s each on one H100.", "r²SCAN+rVV10 points that settle a saddle, and its search for lower states, in the DFT code, 2 runs (81 atoms): 113 to 257 s each on one H100.", "RPBE relaxation of a bulk metal in the DFT code (1 atoms): 9 s on 8 vCPUs (AMD EPYC).", "RPBE relaxation of a clean slab, 2 runs (80 atoms): 335 to 713 s each on 16 vCPUs (AMD EPYC).", "RPBE single point of a clean slab, with the search for lower states, in the DFT code (80 atoms): 927 s on 16 vCPUs (Intel Xeon).", "RPBE states of a free atom in the DFT code (1 atoms): 16 s on 8 vCPUs (AMD EPYC).", "RPBE points that settle a minimum, and its search for lower states, in the DFT code, 2 runs (81 atoms): 81 to 118 s each on one H100.", "RPBE points that settle a saddle, and its search for lower states, in the DFT code, 2 runs (81 atoms): 98 to 106 s each on one H100."]}